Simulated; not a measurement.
{"formula": "C4H4IN3", "space_group": "Cmce", "property": "orbital make-up of the electronic states", "method": {"name": "r²SCAN+rVV10, with Löwdin's projections of the states", "program": "our DFT code", "known_error": "In our tests on 61 crystals, our DFT code and VASP agreed within 0.05 eV on a centre and 1 point on a share nine times in ten, but another choice of orbitals often changes a share by 10 to 60% of itself, and typically moves a centre by 0.1 eV, or by 0.3 for an early metal's d and 0.7 for a metal's p."}, "notes": ["Our DFT code projects the states on free atoms' orbitals, made orthogonal by Löwdin's method, and our own script averages over energy, so counts and shares are approximate.", "A shell's centre is the mean energy of the middle 80% of its filled states, over all its element's atoms, and its marks are the means around their 10% and 90% points. Its count includes its share of the bonds, so a formally empty shell has one too.", "What a shell has below the lowest energy that is counted, as in the 2s bands of N, O and F, is left out, so its count can be short.", "Energies are from the valence-band top, and states are counted down to −12 eV. A shell may have gaps between its marks, so its centre is a mean and needn't be a level. Weight in a distant band can pull a mark far out, and the centre too.", "The shares of the highest filled and the lowest empty state are means over any states that are degenerate with them. Those within 0.3 eV can differ, since a flatter band nearby can outweigh that state.", "The rest of the states lies in shells that aren't named, such as most elements' outer s, or in no orbital, as between the atoms.", "These states are calculated without spin–orbit coupling, which would split I 5p.", "The remaining notes are on the crystal's structure and ground state.", "In a crystal of molecules, the gap in r²SCAN+rVV10 was typically 35 to 45% narrower than by G₀W₀ in our tests."], "structure": {"cell": {"a": 7.794, "b": 8.217, "c": 17.863}, "sites": [["C", "8f", 0, 0.0714, 0.1463], ["C", "8f", 0, 0.1796, 0.9493], ["C", "16g", 0.1523, -0.0052, 0.8805], ["H", "16g", 0.1129, 0.1606, 0.5201], ["H", "16g", 0.2241, 0.0542, 0.3637], ["N", "8f", 0, 0.1904, 0.4947], ["N", "16g", 0.154, 0.1193, 0.9277], ["I", "8f", 0, 0.2664, 0.2211]], "relaxed_in": "r²SCAN+rVV10", "starting_structure": "a measured one from the Crystallography Open Database"}, "values": {"filled_shells": {"C 2p": {"electrons_per_atom": 2.3, "centre_eV": -5.59, "lower_mark_eV": -9.3, "upper_mark_eV": -1.9}, "H 1s": {"electrons_per_atom": 0.6, "centre_eV": -6.7, "lower_mark_eV": -9.2, "upper_mark_eV": -3.9}, "N 2p": {"electrons_per_atom": 3.6, "centre_eV": -4.35, "lower_mark_eV": -9.1, "upper_mark_eV": -0.7}, "I 5p": {"electrons_per_atom": 4.9, "centre_eV": -1.94, "lower_mark_eV": -5.0, "upper_mark_eV": -0.4}}, "shares_within_0.3_eV_of_the_valence_band_top_percent": {"N 2p": 50, "C 2p": 24, "I 5p": 24, "the rest": 2}, "shares_within_0.3_eV_of_the_conduction_band_bottom_percent": {"C 2p": 56, "N 2p": 36, "I 5p": 1, "the rest": 7}, "shares_of_the_highest_filled_state_percent": {"N 2p": 50, "C 2p": 24, "I 5p": 23, "the rest": 2}, "shares_of_the_lowest_empty_state_percent": {"C 2p": 57, "N 2p": 36, "I 5p": 1, "the rest": 6}}, "ground_state": {"method": "r²SCAN+rVV10", "program": "our DFT code", "energy_above_hull_meV_per_atom": 257, "magnetic_order": "none"}, "notes_on_the_results": {"notes": ["The remaining notes are on the crystal's structure and ground state.", "Its volume ends 6% smaller than in the measured structure from which it began. The calculation leaves out thermal and zero-point expansion."]}, "run_times": {"this_property": ["Our DFT code, r²SCAN+rVV10 single point with density of states (48 atoms, 75 k-points, 400-point k-mesh for the density of states): 59 s on 16 vCPUs (AMD EPYC)."]}}